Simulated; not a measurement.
{"formula": "K3MoCl6", "space_group": "P2_1/c", "property": "refractive index and optical absorption", "method": {"name": "r²SCAN+U+rVV10 by independent particles, moved to HSE06's gap, without excitons, local fields, phonons or spin–orbit coupling", "program": "dft", "known_error": "We have no test on magnets, and in our tests on 54 other crystals with direct gaps over 1.2 eV, it missed the refractive index measured below the gap by 3% on average."}, "notes": ["In a magnet one shift for all transitions is crude, and those within an ion's own shell, which colour many such crystals, are missing.", "The onsets share the error of HSE06's gap. In our one test on a magnet of a 4d or 5d metal HSE06's gap was about 2 eV wider than the measured one, and in 44 magnetic insulators of 3d metals it missed by 0.7 eV on average.", "Coordinates of k are in the reciprocal axes of the conventional cell.", "The remaining notes are on the crystal's structure and ground state.", "r²SCAN+U+rVV10 can choose the wrong magnetic order, or give one to a crystal that really has none."], "caution": "The crystal's structure or ground state is in some doubt; see the notes after the results.", "values": {"refractive_index_at_long_wavelengths": 1.77, "electronic_permittivity": 3.13, "refractive_index_at_589_nm": 1.81, "refractive_index_at_589_nm_by_polarisation": {"along b": 1.8, "perpendicular to the ab plane": 1.8, "along a": 1.82}, "birefringence_at_long_wavelengths": 0.01, "birefringence_at_589_nm": 0.012, "abbe_number": 27, "onset_of_direct_absorption_at_1_per_μm_eV": 4.05, "onset_above_band_gap_eV": 0.32, "onset_of_direct_absorption_at_10_per_μm_eV": 5.03, "direct_absorption_at_589_nm_per_μm": 0, "efficiency_of_an_ideal_solar_cell_0.5_μm_thick_by_direct_absorption_percent": 0.0}, "measured": ["Measured: refractive index 1.698 (least principal value, N'p).", "Measured: refractive index 1.702 (greatest principal value, N'g)."], "structure": {"cell": {"a": 12.629, "b": 7.528, "c": 11.953, "beta": 108.36}, "sites": [["K", "4e", 0.0947, 0.0549, 0.355], ["K", "4e", 0.317, 0.5681, 0.2644], ["K", "4e", 0.3181, 0.0706, 0.1143], ["Mo", "2a", 0, 0, 0], ["Mo", "2d", 0.5, 0, 0.5], ["Cl", "4e", 0.0947, 0.2244, 0.5999], ["Cl", "4e", 0.1215, 0.0022, 0.8752], ["Cl", "4e", 0.1317, 0.6818, 0.6524], ["Cl", "4e", 0.3473, 0.7021, 0.0057], ["Cl", "4e", 0.3507, 0.2094, 0.3931], ["Cl", "4e", 0.5004, 0.1357, 0.6895]], "relaxed_in": "r²SCAN+U+rVV10 (U = 2.7 eV on Mo)", "starting_structure": "a calculated one from the Materials Project"}, "ground_state": {"method": "r²SCAN+U+rVV10", "program": "dft", "energy_above_hull_meV_per_atom": 0, "magnetic_order": "antiferromagnetic"}, "notes_on_the_results": {"notes": ["Every transition is moved down by 0.07 eV, which makes the least direct gap 3.78 eV, as in HSE06. The band gap in HSE06 is 3.74 eV, and without phonons nothing is absorbed between the two.", "The transition across r²SCAN+U+rVV10's least direct gap, at the zone-boundary point k = (0.5, 0.5, −0.5), is forbidden or nearly so: its Kane energy 2|p|²/m is under 0.01 eV. The first transition at that point whose mean Kane energy is 1 eV or more lies 1.32 eV higher.", "Some polarisation reaches 1 per μm at 4.02 eV, and at 4.28 eV all of them do, a spread of 0.26 eV. The first polarisation lies along b and the last at 3° from a, 90° apart. In between, the strongest absorption falls back to 1.1 per μm, at 4.28 eV.", "Up to 11 eV, the mean ε₂, smoothed by 0.1 eV, has peaks of 0.20 at 4.2 eV, 3.0 at 6.3 eV, 2.4 at 7.6 eV and 3.4 at 9.2 eV.", "The remaining notes are on the crystal's structure and ground state.", "Only estimates put some other structures of this formula higher, so one may still be lower. They rest partly on a stored DFT result in the DFT code's r²SCAN+U, shifted by a fit to the scale of the DFT code's r²SCAN+U+rVV10, and partly on a structure that a learned potential relaxed, and DFT didn't.", "The spins lie 7.1 Å or more apart and hardly couple, so they would be paramagnetic at all but the lowest temperatures.", "The gap in r²SCAN+U+rVV10 may be too narrow, but a U on Mo or W can also open a gap in a crystal that is really a metal."]}, "run_times": {"this_property": ["HSE06 single point with band energies (40 atoms, 9 k-points, bands at 7 k-points, spin-polarised): 70 s on 32 vCPUs (AMD EPYC).", "PBEsol+U single point (40 atoms, 2 k-points, spin-polarised): 26 s on 4 vCPUs (Intel Xeon).", "HSE06 single point (40 atoms, 9 k-points, spin-polarised): 15 min on 32 vCPUs (Intel Xeon).", "r²SCAN+U+rVV10 single point with independent-particle optics (40 atoms, 36 k-points, 18-point k-mesh for the optics, 378 bands, k·p interpolation between the k-points, spin-polarised): 3.4 min on 16 vCPUs (AMD EPYC).", "r²SCAN+U+rVV10 single point with independent-particle optics (40 atoms, 36 k-points, 1 k-point for the optics, 114 empty bands, spin-polarised): 3.2 min on 16 vCPUs (AMD EPYC).", "Together these used 10 vCPU-hours."]}}